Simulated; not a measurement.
{"formula": "UMn2", "space_group": "Fd-3m", "property": "surface energy and work function", "of": {"face": "(1 1 1)", "terminations": ["U, with Mn at 0.53 Å beneath it as cut", "3 Mn, with U at 1.58 Å beneath it as cut"]}, "method": {"name": "r²SCAN on a slab", "program": "dft", "known_error": "In our r²SCAN tests on four faces of Fe and Ni, work functions were 0.25 to 1.0 eV too low, and Fe's mean surface energy matched measurement; other magnets' are untested."}, "notes": ["The slab was started in the crystal's magnetic order, and no other was tried at the face.", "Its f electrons can settle in other orbitals than the crystal's, which isn't checked directly. In our tests that moved a metal's surface energy by about 0.1 J/m², and made an oxide's far too high.", "The surface stress is rough: in our test on one face of a metal, it went from 0.8 to 1.9 N/m with the mesh and the thickness.", "The moments are sizes, for each element's outermost atoms, however deep those lie. Each is within a sphere whose radius is about 0.4 of its atom's shortest bond, so a change in that bond at the face changes the value by that alone.", "The cut breaks 38.9 U–Mn (3.03 Å), 13.0 Mn–Mn (2.58 Å) and 4.3 U–U (3.17 Å) bonds per nm², for the two new faces together.", "The slab's two sides differ, so its energy and stress are their means, and any pair of numbers is in the order of the terminations.", "The slab is bare and stoichiometric. A learned potential (PET-OMat) chose its cut and starting positions, from which r²SCAN relaxed it, with its middle held. A reconstruction may have been missed, and no other thickness was tried.", "The values leave out spin–orbit coupling.", "The remaining notes are on the crystal's structure and ground state.", "A partly filled 5f shell has several states in r²SCAN, and a calculation can end in one that is up to 0.1 eV per atom above the lowest, with another gap and another ranking of the magnetic orders. In our tests, r²SCAN's volumes for metals with moments on uranium ran from 4% too small to 7% too large.", "DFT can miss strong correlation in the 5f bands of uranium, so the real states at the Fermi level may be quite different.", "r²SCAN can give a metal moments that are too large, or that the real one lacks, and can choose the wrong order.", "r²SCAN's large moments on Mn made several metals' volumes over 5% too large in our tests."], "caution": "Some of these results are doubtful; see the notes after them.", "values": {"mean_surface_energy_J_per_m2": 1.66, "work_function_eV": [3.66, 3.75], "mean_tensile_surface_stress_averaged_over_directions_N_per_m": 1.4, "outer_atoms_move_out_from_slab_middle_A": [{"U": -0.19}, {"Mn": {"least": 0.18, "greatest": 0.28}}], "moment_within_spheres_of_topmost_atoms_μB": [{"U": 2.63, "Mn": 3.51}, {"U": 2.23, "Mn": 3.94}], "their_moment_within_spheres_in_the_crystal_μB": [{"U": 2.5, "Mn": 3.0}, {"U": 2.5, "Mn": 3.0}]}, "structure": {"origin_choice": 2, "cell": {"a": 7.31}, "sites": [["U", "8a", 0.125, 0.125, 0.125], ["Mn", "16d", 0.5, 0.5, 0.5]], "relaxed_in": "r²SCAN", "starting_structure": "a measured one from the Crystallography Open Database", "slab": {"atoms": 36, "thickness_A": 12.7, "surface_cell": {"a": 5.17, "b": 8.95, "gamma": 90.0}}}, "ground_state": {"method": "r²SCAN", "program": "dft", "energy_above_hull_meV_per_atom": 121, "magnetic_order": "ferrimagnetic"}, "notes_on_the_results": {"notes": ["Relaxing moves Mn atoms by up to 1.5 Å, so the values are of a face that has rearranged, and may no longer end as it was cut.", "The remaining notes are on the crystal's structure and ground state.", "Its volume ends 8% larger than in the measured structure from which it began, which is beyond the usual error.", "The crystal's relaxation began in space group Imma with 6 atoms in the primitive cell, and ended within 0.03 Å of the higher symmetry of space group Fd-3m.", "The ground state's moments on uranium are the spins alone, without the orbital moments that spin–orbit coupling brings. The real moments on uranium, and their order, may be quite different, and in many such metals they vanish."]}, "run_times": {"this_property": ["The learned potential PET-OMat, first guess at the structure, which DFT may not use (6 atoms): 10 s on 4 vCPUs (AMD EPYC).", "The learned potential PET-OMat, screening and relaxations of candidate slabs, 3 runs (at most 96 atoms): from 67 s (1 face) to 5.7 min (7 faces) on 16 vCPUs (AMD EPYC), summing to 8.5 min.", "r²SCAN relaxation in a fixed cell, 6 runs (spin-polarised, cell with vacuum): from 2.1 min (18 atoms, 49 k-points, 8 steps) to 26 min (36 atoms, 28 k-points, 21 steps) on 16 vCPUs (AMD EPYC), summing to 61 min.", "r²SCAN single point, 9 runs (spin-polarised): from 82 s (12 atoms, 1,152 k-points) to 15 min (36 atoms, 66 k-points, cell with vacuum) on 16 vCPUs (AMD EPYC), summing to 36 min.", "r²SCAN single point, 2 runs (6 atoms, spin-polarised): 2.2 min (2,178 k-points) and 4.2 min (2,288 k-points) on 4 vCPUs (AMD EPYC).", "Together these used 28 vCPU-hours.", "These runs were for 6 cuts of its faces together."]}}